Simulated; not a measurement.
{"formula": "SrIrAs", "space_group": "P2_13", "property": "electric field gradients and quadrupole couplings", "method": {"name": "r²SCAN", "program": "dft", "known_error": "These runs use's own PAW data, which differ from the ground state's."}, "notes": ["The gradients are for atoms at rest. Vzz is the tensor's principal value of largest size. A coupling is the size of eQVzz/h, for the isotope's tabulated quadrupole moment Q (Stone, IAEA, INDC(NDS)-0833, 2021).", "Spin–orbit coupling is left out, which can move the gradients at and beside Ir. In our tests it moved some heavy elements' by next to nothing, and Bi's in Bi₂Se₃ by over half."], "caution": "Some of these results are doubtful; see the notes after them.", "values": {"sites": {"Sr": {"Vzz_1e21_V_per_m2": -0.26, "asymmetry": 0.0, "isotope": "87Sr", "quadrupole_coupling_size_MHz": 1.93, "highest_NQR_line_MHz": 0.321}, "Ir": {"Vzz_1e21_V_per_m2": 24.4, "asymmetry": 0.0, "Vzz_axis": "along ⟨111⟩", "isotope": "191Ir", "quadrupole_coupling_size_MHz": 481, "highest_NQR_line_MHz": 240}, "As": {"Vzz_1e21_V_per_m2": 6.82, "asymmetry": 0.0, "isotope": "75As", "quadrupole_coupling_size_MHz": 51.3, "highest_NQR_line_MHz": 25.6}}}, "structure": {"cell": {"a": 6.541}, "sites": [["Sr", "4a", 0.1254, 0.1254, 0.1254], ["Ir", "4a", 0.8365, 0.8365, 0.8365], ["As", "4a", 0.4146, 0.4146, 0.4146]], "relaxed_in": "r²SCAN", "starting_structure": "a calculated one, made by putting other elements into a structure from the Materials Project or the Crystallography Open Database and relaxing it with the learned potential PET-OMat"}, "ground_state": {"method": "r²SCAN", "program": "dft", "energy_above_hull_meV_per_atom": 0, "magnetic_order": "none"}, "notes_on_the_results": {"notes": ["Among the atoms of Ir, Vzz lies along 4 different directions.", "By Löwdin's projections in the DFT code, Ir's d orbitals hold 8.21 electrons, and dxy + dx²−y² − (dxz + dyz)/2 − dz² is −0.40, with z along the axis of Vzz. These counts move charge from anions to cations, so they compare only between sites with like neighbours, and to about 0.03 electron. A positive imbalance makes Vzz more positive, but uneven p orbitals, which aren't counted, often outweigh it.", "The gradient at Ir is less sure than the known error says.", "At Sr and As, a coarser mesh of k-points may change the gradient by up to a quarter, or by 0.04 × 10²¹ V/m² where it is small."]}, "run_times": {"this_property": ["r²SCAN single point with electric field gradients (12 atoms, 686 k-points): 69 s on 4 vCPUs (Intel Xeon).", "r²SCAN single point with electric field gradients on a coarser k-mesh as a check (12 atoms, 432 k-points): 39 s on 4 vCPUs (Intel Xeon).", "r²SCAN single point (12 atoms, 432 k-points): 40 s on 4 vCPUs (AMD EPYC).", "Together these used 9.9 vCPU-minutes."]}}